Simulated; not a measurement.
{"formula": "RbAmO2(CO3)", "space_group": "P6_3/mmc", "property": "relaxed structure and formation energy", "method": {"name": "r²SCAN", "program": "dft", "known_error": "On compounds of Pa to Cm in our tests, with or without rVV10, it missed over 50 measured formation enthalpies by 0.07 to 0.08 eV per atom and 147 volumes by 2.2% on average."}, "notes": ["DFT took every step of the relaxation. No distortion of lower symmetry was looked for, except any that an order of spins or orbitals brings, so the crystal may be unstable against one.", "The values with spin–orbit coupling rest on a further run, with no atom moved and the spins started along c. All the others leave it out. With Pa to Cm we haven't tested the coupling's effect on the formation energy against measurement, and it can differ much between functionals and between programs.", "The hull is built from a list of measured and predicted phases of these elements, in the same method. Most of those were relaxed by a learned potential and then loosely by DFT, which in a few left the potential's cell as it was.", "In our tests the cohesive energies of Th to Cm missed by up to 1 eV per atom.", "The density takes Am's mass number as 243.", "A label such as O1 counts that element's sites, in the structure's order.", "Our list of phases has no other structure of this formula, so none was compared.", "Nearly all the compounds of Am from which the hull is built are copies of like elements' compounds, so a missing competing phase is likelier than usual.", "A partly filled 5f shell has several states in r²SCAN, and a calculation can end in one that is up to 0.1 eV per atom above the lowest, with another gap and another ranking of the magnetic orders. In our tests against measurement, r²SCAN bound trivalent americium too weakly, by about 0.8 eV for each Am atom, and tetravalent by 0.4. So it can make americium divalent where it really isn't.", "The moments on americium are the spins alone, without the orbital moment, which opposes the spin and is usually as large or larger. The real moments on americium, and their order, may be quite different, or they may vanish.", "Americium has no stable isotope, so this crystal is radioactive.", "r²SCAN can choose the wrong magnetic order, or give one to a crystal that really has none."], "caution": "Some of these results are doubtful; see the notes after them.", "values": {"formation_energy_eV_per_atom": -2.171, "energy_above_hull_meV_per_atom": 10, "cohesive_energy_eV_per_atom": 5.28, "band_gap_eV": 0.25, "gap_is_direct": false, "least_direct_gap_eV": 0.42, "density_g_per_cm3": 5.8, "volume_Å3_per_atom": 15.06, "magnetic_order": "antiferromagnetic", "kind_of_order_is_decided_in_this_method": false, "net_moment_μB_per_formula_unit": 0.0, "formation_energy_with_spin_orbit_eV_per_atom": -2.213, "band_gap_with_spin_orbit_eV": 0.27, "dimensions_of_bonding": 3, "is_polar": false, "nearest_neighbours_Å": {"C–O": 1.29, "Am–O": 1.8, "Rb–O": 3.09}, "neighbours": {"Rb": "12 O (6 at 3.09 and 6 at 3.12 Å) [RbO₁₂ icosahedron]", "Am": "8 O (2 at 1.80 and 6 at 2.58 Å, the nearest two 180° apart) [distorted AmO₈ hexagonal bipyramid]", "C": "3 O at 1.29 Å", "O1": "1 Am at 1.80 Å and 3 Rb at 3.09 Å", "O2": "1 C at 1.29 Å, 2 Am at 2.58 Å and 2 Rb at 3.12 Å"}, "shortest_distances_of_other_pairs_Å": {"Rb–Am": 3.97}, "lowest_mixture_of_other_formulas": [{"formula": "Rb4AmO2(CO3)3", "space_group": "C2/c", "share_of_atoms": 0.594, "formation_energy_eV_per_atom": -1.991, "structure_is_by_analogy": true}, {"formula": "AmO2", "space_group": "Fm-3m", "share_of_atoms": 0.234, "formation_energy_eV_per_atom": -3.092}, {"formula": "Am(CO3)2", "space_group": "C2/c", "share_of_atoms": 0.141, "formation_energy_eV_per_atom": -1.948, "structure_is_by_analogy": true}, {"formula": "O2", "space_group": "C2/m", "share_of_atoms": 0.031, "formation_energy_eV_per_atom": -0.028, "structure_is_from": "the Materials Project"}], "energy_above_that_mixture_meV_per_atom": 10}, "measured": ["Measured at an unlisted temperature: a = 5.120 Å and c = 10.460 Å (Ellinger and Zachariasen, Journal of Physical Chemistry 58, 405, 1954; COD 1527345). The relaxed volume is 1.5% larger. In the measured cell, the relaxed fractional coordinates put every atom within 0.15 Å of its measured place. One Am atom's 2 nearest O in the measured crystal lie at a mean of 1.94 Å, and in the relaxed one the same atoms lie at a mean of 1.80 Å. Either the calculation or the measurement may be at fault, since published coordinates are often much less sure than the cell.", "Measured: volume 14.84 Å³/atom (diffraction)."], "structure": {"cell": {"a": 5.148, "c": 10.5}, "sites": [["Rb", "2a", 0, 0, 0], ["Am", "2c", "1/3", "2/3", 0.25], ["C", "2d", "1/3", "2/3", 0.75], ["O", "4f", "1/3", "2/3", 0.0787], ["O", "6h", 0.8108, 0.6216, 0.25]], "relaxed_in": "r²SCAN", "before_relaxation": {"source": "a measured one from the Crystallography Open Database", "space_group": "P6_3/mmc", "cell": {"a": 5.12, "c": 10.46}, "sites": [["Rb", "2a", 0, 0, 0], ["Am", "2c", "1/3", "2/3", 0.25], ["C", "2d", "1/3", "2/3", 0.75], ["O", "4f", "1/3", "2/3", 0.065], ["O", "6h", 0.811, 0.622, 0.25]]}}, "notes_on_the_results": {"notes": ["Through its 8 O, Am shares edges with 3 C, and corners with 6 Am. Through its 3 O, C shares edges with 3 Am. That count leaves out Rb.", "The formation energy is relative to bcc Rb, distorted double hcp Am (antiferromagnetic in r²SCAN, unlike the real metal), graphite and O₂ molecules.", "The relaxed crystal is itself among the listed phases, and the Materials Project or the COD lists a sample in its space group.", "The magnetic order is undecided, since the lowest states are too close to rank with confidence.", "The pattern of the opposed spins is in doubt, since the order that was lowest in rougher runs seems to lack a change of structure by which the ground state gained. The gap depends on the order: in r²SCAN and on the same k-points, another state, with a net moment of 4.0 μB per formula unit, has a gap that is 0.11 eV narrower.", "A distortion to a lower symmetry strains the crystal by up to 0.8% and shifts atoms by up to 0.03 Å, which is averaged out in the structure that is given. Before that averaging, Am has 8 O (2 at 1.80 and 6 at 2.57 to 2.60 Å).", "The band gap is indirect, from A to M. The least direct gap lies at Γ. r²SCAN puts the filled 5f levels of americium too high and the empty ones too low, so the real gap may be much wider than r²SCAN's, as it was by 1.5 to 2 eV in our tests of three dioxides.", "Spin–orbit coupling changes the gap by at most a third, and on average narrows the direct gaps by under a third of the least one, so the bands are taken not to be inverted by it."]}, "run_times": {"relaxation_and_ground_state": ["r²SCAN single point, 4 runs (16 atoms, spin-polarised): from 28 s (75 k-points) to 50 s (196 k-points, light settings) on 4 vCPUs (AMD EPYC), summing to 2.5 min.", "r²SCAN single point, 17 runs (spin-polarised): from 21 s (32 atoms, 98 k-points, light settings) to 6.3 min (32 atoms, 250 k-points) on 16 vCPUs, summing to 21 min.", "r²SCAN relaxation, 4 runs (spin-polarised): from 71 s (16 atoms, 256 k-points, 8 steps) to 12 min (32 atoms, 250 k-points, 6 steps) on 16 vCPUs (AMD EPYC), summing to 21 min.", "r²SCAN single point with band energies, 2 runs (16 atoms, 180 k-points, spin-polarised): 45 s (bands at 23 k-points) and 54 s (bands at 106 k-points) on 16 vCPUs (AMD EPYC).", "r²SCAN single point with band energies (16 atoms, 75 k-points, bands at 11 k-points, spin-polarised): 84 s on 4 vCPUs (AMD EPYC).", "r²SCAN+SOC single point with band energies, 2 runs (16 atoms, 75 k-points): 3.5 min (bands at 11 k-points) and 9.2 min (with a search for the band edges over many further k-points) on 16 vCPUs (AMD EPYC).", "Together these used 15 vCPU-hours."]}}